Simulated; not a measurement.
{"series": "Loss of NMe2 from Sb(NMe2)Z2 as a radical, in the gas", "what_changes": "the ligand Z, which stays", "about": "These values are gathered from the members' own records, and the series may have further members that aren't given here. A pair of members is compared in the methods that have both. The methods disagree on it if two put it in opposite orders, each by more than any stated margin, and it's otherwise too close to tell if one is within that margin. Signs are counted likewise. A percentage is null where the mean size is within the margin. Agreement between methods doesn't show that they're right.", "quantities": [{"quantity": "the reaction's enthalpy at 298 K, in kJ/mol", "methods_and_checks": ["Single points, in Gaussian bases, on PBE0-D3(BJ) structures, with shared vibrational and spin–orbit terms. CCSD(T) is in a triple-zeta basis, with MP2's correction to quadruple zeta. A member may never have been made. The check that follows covers only the members that are marked as within it. On 36 measured main-group bond enthalpies (nearly all to H, halogens or alkyls, and none of them to Ga or In), ωB97M-V is off by a mean of 10 kJ/mol (3.1%), and passes the marks that were set beforehand."], "members": [{"member": "SbH2(NMe2) (Z = H)", "ωB97M-V": 199.9, "PBE0-D3(BJ)": 193.1, "r²SCAN-D4": 179.3, "ωB97M(2)": 211.4, "CCSD(T)": 207.1}, {"member": "SbMe2(NMe2) (Z = Me)", "ωB97M-V": 218.5, "PBE0-D3(BJ)": 209.2, "r²SCAN-D4": 196.2, "ωB97M(2)": 229.8, "CCSD(T)": 225.6}, {"member": "SbCl2(NMe2) (Z = Cl)", "ωB97M-V": 231.5, "PBE0-D3(BJ)": 224.5, "r²SCAN-D4": 213.6, "ωB97M(2)": 245.1, "CCSD(T)": 240.7}, {"member": "Sb(NMe2)3 (Z = NMe2, dimethylamido)", "ωB97M-V": 230.6, "PBE0-D3(BJ)": 219.1, "r²SCAN-D4": 205.8, "ωB97M(2)": 240.2, "CCSD(T)": 237.7}], "agreement": {"margin": 4.0, "all methods": {"on_each_member's_sign": {"agree": 4, "disagree": 0}, "on_each_pair's_order": {"agree": 5, "disagree": 0, "too_close_to_tell": 1}}, "PBE0-D3(BJ) against ωB97M-V": {"on_each_member's_sign": {"agree": 4, "disagree": 0}, "on_each_pair's_order": {"agree": 5, "disagree": 0, "too_close_to_tell": 1}, "mean_difference": -8.65, "mean_absolute_difference_as_percent_of_the_mean_size": 3.9, "mean_absolute_difference_in_changes_between_members_as_percent_of_their_mean_size": 15.3}, "r²SCAN-D4 against ωB97M-V": {"on_each_member's_sign": {"agree": 4, "disagree": 0}, "on_each_pair's_order": {"agree": 5, "disagree": 0, "too_close_to_tell": 1}, "mean_difference": -21.4, "mean_absolute_difference_as_percent_of_the_mean_size": 9.7, "mean_absolute_difference_in_changes_between_members_as_percent_of_their_mean_size": 21.0}, "ωB97M(2) against ωB97M-V": {"on_each_member's_sign": {"agree": 4, "disagree": 0}, "on_each_pair's_order": {"agree": 5, "disagree": 0, "too_close_to_tell": 1}, "mean_difference": 11.5, "mean_absolute_difference_as_percent_of_the_mean_size": 5.2, "mean_absolute_difference_in_changes_between_members_as_percent_of_their_mean_size": 11.4}, "CCSD(T) against ωB97M-V": {"on_each_member's_sign": {"agree": 4, "disagree": 0}, "on_each_pair's_order": {"agree": 5, "disagree": 0, "too_close_to_tell": 1}, "mean_difference": 7.65, "mean_absolute_difference_as_percent_of_the_mean_size": 3.5, "mean_absolute_difference_in_changes_between_members_as_percent_of_their_mean_size": 6.0}}}, {"quantity": "the length of the bond that breaks, in Å", "methods_and_checks": ["Relaxed in PBE0-D3(BJ), in the DFT code. On 33 measured gas-phase bond lengths, PBE0-D3(BJ) is off by a mean of 0.009 Å (0.5%), and passes the marks that were set beforehand."], "members": [{"member": "SbH2(NMe2) (Z = H)", "PBE0-D3(BJ)": 2.033}, {"member": "SbMe2(NMe2) (Z = Me)", "PBE0-D3(BJ)": 2.04}, {"member": "SbCl2(NMe2) (Z = Cl)", "PBE0-D3(BJ)": 1.989}, {"member": "Sb(NMe2)3 (Z = NMe2, dimethylamido)", "PBE0-D3(BJ)": 2.039}]}]}